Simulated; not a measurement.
{"formula": "K6Co2O5", "space_group": "P4_2/mnm", "property": "band gap and magnetic moments under pressure", "method": {"name": "r²SCAN+U (U = 2.3 eV on Co), from cells of slightly less and more volume with the shape and atoms relaxed, at 0 K", "program": "dft", "known_error": "In our tests of r²SCAN on nine mostly stiff crystals without moments, the gap's dE/d ln V was on average 1.0 eV from the measured one and its dE/dP 7 meV per GPa, though a soft crystal's error per GPa can be many times that, and those tests say nothing of a magnet's slopes."}, "notes": ["The remaining notes are on the crystal's structure and ground state.", "In our tests on oxides, the gap in r²SCAN with a U missed measured ones by 0.5 eV on average, and was about as often too wide as too narrow.", "r²SCAN+U can choose the wrong magnetic order, or give one to a crystal that really has none."], "caution": "Some of these results are doubtful; see the notes after them.", "structure": {"cell": {"a": 6.545, "c": 11.919}, "sites": [["K", "4d", 0, 0.5, 0.25], ["K", "4e", 0, 0, 0.2182], ["K", "4f", 0.3204, 0.3204, 0], ["Co", "4g", 0.2076, 0.7924, 0], ["O", "2a", 0, 0, 0], ["O", "8j", 0.2094, 0.2094, 0.3617]], "relaxed_in": "r²SCAN+U (U = 2.3 eV on Co)", "starting_structure": "a measured one from the Crystallography Open Database"}, "values": {"gap_slope_with_pressure_meV_per_GPa": 83.9, "gap_slope_with_log_volume_eV": -3.38, "least_direct_gap_slope_with_log_volume_eV": -3.4, "log_moment_slope_with_log_volume": 0.1, "hydrostatic_bulk_modulus_GPa": 40.3}, "ground_state": {"method": "r²SCAN+U", "program": "dft", "energy_above_hull_meV_per_atom": 0, "band_gap_eV": 2.02, "magnetic_order": "antiferromagnetic"}, "notes_on_the_results": {"notes": ["With 2% less and more volume (steps of 0.02 in ln V), and the shape and atoms relaxed, in the same magnetic order, the pressure changes by +0.84 and −0.77 GPa, which is a bulk modulus of 40.3 GPa. Each 1% of volume changes a by 0.41% and c by 0.18%.", "The r²SCAN+U gap changes by +69 meV when squeezed and by −66 meV when stretched, so dE/d ln V is −3.38 eV and dE/dP is 83.9 meV per GPa.", "The least direct gap changes by +70 meV when squeezed and by −66 meV when stretched, so its dE/d ln V is −3.40 eV and its dE/dP is 84.4 meV per GPa.", "The integral of the spin density's size, which is 0.48 μB per atom, changes by −0.20% when squeezed and by +0.20% when stretched, so d ln m/d ln V is 0.10.", "In this method a strain lowers the structure's energy, so it is mechanically unstable, and these results are for it with its symmetry kept."]}, "run_times": {"this_property": ["r²SCAN+U relaxation in a fixed cell, 6 runs (26 atoms, 72 k-points, spin-polarised): from 56 s (2 steps) to 2.4 min (5 steps) on 16 vCPUs (AMD EPYC), summing to 9.3 min.", "r²SCAN+U single point with band energies, 3 runs (26 atoms, 72 k-points, bands at 29 k-points, spin-polarised): 43 to 49 s each on 16 vCPUs (AMD EPYC), summing to 2.3 min.", "Together these used 3.1 vCPU-hours."]}}